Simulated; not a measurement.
{"formula": "MgZnO2", "space_group": "P3m1", "property": "point defect", "of": {"defect": "Al on Mg's site"}, "method": {"name": "DD-RSH-CAM supercell at one k-point, with the atoms held where r²SCAN left them after a search in PBEsol, and corrected for its size", "program": "VASP 6.6.1, with our DFT code for the band gap and the permittivities, and pydefect 0.10.1 for the correction", "known_error": "Seventeen donors' levels were 0.19 eV from measured ones on average, but the six deeper than 0.1 eV were 0.4 off and the worst 1.7."}, "notes": ["Charges from +1 to −1 were calculated, in a supercell of 72 atoms whose images lie 9.8 Å apart. There, at one mean-value k-point, away from Γ, VASP relaxed eight defect structures with PBEsol, and then, with r²SCAN, the best at each charge that the defect held. A relaxation stops, often at its first step in the second functional, once it is predicted to gain under 4 meV more in the first or 8 meV in the second, and that gain is counted. One that runs out of steps may have up to 50 meV left. The size correction (after Kumagai and Oba) uses a static permittivity of 7.0 to 7.5 by axis.", "Only the nearest neighbours are listed, so longer bonds may be left out.", "The remaining notes are on the crystal's structure and ground state.", "The gap of an oxide of Zn, Cd, In or tetravalent Sn in r²SCAN is often half the real one."], "caution": "Some of these results are doubtful; see the notes after them.", "values": {"host_band_gap_eV": 5.43, "stable_charges": [1, 0], "transition_levels": [{"charges": "+1/0", "above_valence_band_eV": 5.36, "below_conduction_band_eV": 0.08, "kind": "shallow donor"}]}, "structure": {"cell": {"a": 3.261, "c": 5.128}, "sites": [["Mg", "1a", 0, 0, 0], ["Zn", "1b", "1/3", "2/3", 0.4939], ["O", "1a", 0, 0, 0.6131], ["O", "1b", "1/3", "2/3", 0.1078]], "relaxed_in": "r²SCAN", "starting_structure": "a calculated one from the Materials Project"}, "ground_state": {"method": "r²SCAN", "program": "our DFT code", "energy_above_hull_meV_per_atom": 53, "magnetic_order": "none"}, "notes_on_the_results": {"notes": ["VASP then ran DD-RSH-CAM on two of the defect's structures and on the perfect cell, with the atoms held. Those are the states that were stable in r²SCAN or might become so, and the hybrid hasn't tested any other charge. The valence-band top is the perfect cell's highest level, moved by r²SCAN's step from its k-point to the true top, and the gap of 5.4 eV is DD-RSH-CAM's by our DFT code. DD-RSH-CAM's share of exact exchange falls from 100% at short range to 29% at long range, which is the inverse of the crystal's electronic permittivity, and is half way between at 0.3 Å.", "As the Fermi level rises through the gap, the defect's charge goes from +1 to 0. (+1/0) is shallow: no deeper state of its electron was found, and a hydrogen-like model with a calculated band mass of 0.29 free-electron masses binds it by roughly 0.076 eV. No negative state was found to be stable in the gap.", "Counting from the valence-band top, the study from r²SCAN's energies, in HSE06's gap of 3.5 eV, has (+1/0) shallow, about 0.076 eV from the conduction-band bottom by a hydrogen-like model.", "At a charge of +1, it has 4 O at 1.80 Å, where Mg had 4 O at 1.97 Å.", "In DD-RSH-CAM some of the charge is in a band at a charge of 0, so that state is left out.", "At a charge of −1 the extra electrons spread widely from each of the search's usual starting structures that settled in PBEsol, whose conduction band lies too low. So four distorted starting structures were relaxed again at a k-point where that band lies 1.31 eV higher. None gave a settled structure with those electrons localised in the gap. A DX centre isn't ruled out.", "These further numbers aren't settled. A state at a charge of 0 isn't counted, since some of the charge is in a band. If it is counted, then by DD-RSH-CAM's own states, at +1 and 0, (+1/0) lies 0.11 eV below the conduction-band bottom. The energy of so spread an electron depends on the cell. At its one k-point, the perfect crystal's lowest empty level lies 0.79 eV above the conduction-band bottom, and the electron gains up to 0.54 eV by exchange with itself.", "A shallow level's depth isn't the hybrid's own, since the model takes its mass and permittivity from the study in r²SCAN. In our tests on nine oxides of Zn, Cd or main-group metals, DD-RSH-CAM's gap was always wider than the measured one, by 0.7 eV on average. So this gap may be too wide, and levels may lie nearer one edge or both than is given.", "Another form of this crystal is 3 meV per atom lower, so this one may be unstable to a distortion that this supercell can't hold."]}, "run_times": {"this_property": ["Our DFT code, r²SCAN DFPT permittivity and Born charges with their ground state (4 atoms, 384 k-points, further k-points of its own for the field's response): 14 s on 4 vCPUs (AMD EPYC).", "Our DFT code, RPA@r²SCAN dielectric matrix at one q-point with its ground state (4 atoms, 9 k-points, 424 empty bands, 150 eV screening cutoff): 4 s on 4 vCPUs (AMD EPYC).", "Our DFT code, DD-RSH-CAM single point (4 atoms, 240 k-points): 16 s on 16 vCPUs (AMD EPYC).", "Our DFT code, r²SCAN single point (4 atoms, 240 k-points): 5 s on 4 vCPUs (AMD EPYC).", "Our DFT code, HSE06 single point (4 atoms, 240 k-points): 8 s on 16 vCPUs (AMD EPYC).", "Our DFT code, r²SCAN single point with band energies (4 atoms, 450 k-points, bands at 4 k-points): 6 s on 4 vCPUs (AMD EPYC).", "Our DFT code, r²SCAN DFPT Γ-point phonons, permittivity and Born charges with their ground state (4 atoms, 384 k-points, further k-points of its own for the field's response): 30 s on 4 vCPUs (Intel Xeon Platinum 8488C).", "pydefect, finite-size charge corrections, 8 runs: 2 to 3 s each on 4 vCPUs, summing to 17 s.", "Its runs, timed or not, include those on the perfect crystal, and the semilocal search for the defect's structures."]}}